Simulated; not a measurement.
{"formula": "C14H12FNO2", "space_group": "Pc", "property": "electric field gradients and quadrupole couplings", "method": {"name": "r²SCAN+rVV10", "program": "dft", "known_error": "In our tests on 74 crystals, 83 quadrupole couplings of various elements lay typically 10% from the measured ones, and within 25% four times in five, though small ones can be far off."}, "notes": ["The gradients are for atoms at rest. Vzz is the tensor's principal value of largest size. A coupling is the size of eQVzz/h, for the isotope's tabulated quadrupole moment Q (Stone, IAEA, INDC(NDS)-0833, 2021). A site's number counts its element's sites in the structure's order.", "Our tests had no ²H, and no ¹⁴N in a molecule. Where water or a CH₃, NH₃ or NH₄ group turns, a measured coupling is an average, and can be far smaller.", "The remaining notes are on the crystal's structure and ground state.", "In a crystal of molecules, the gap in r²SCAN+rVV10 was typically 35 to 45% narrower than by G₀W₀ in our tests."], "caution": "Some of these results are doubtful; see the notes after them.", "structure": {"cell": {"a": 13.068, "b": 6.975, "c": 6.174, "beta": 97.64}, "sites": [["C", "2a", 0, 0.1548, 0], ["C", "2a", 0.0189, 0.3174, 0.5929], ["C", "2a", 0.0958, 0.166, 0.932], ["C", "2a", 0.1051, 0.2492, 0.7282], ["C", "2a", 0.2197, 0.3579, 0.4861], ["C", "2a", 0.4435, 0.2517, 0.0462], ["C", "2a", 0.4498, 0.174, 0.842], ["C", "2a", 0.5282, 0.3259, 0.1775], ["C", "2a", 0.5453, 0.1711, 0.767], ["C", "2a", 0.6238, 0.3189, 0.1027], ["C", "2a", 0.6332, 0.2404, 0.8973], ["C", "2a", 0.8119, 0.1997, 0.9401], ["C", "2a", 0.9108, 0.2156, 0.8659], ["C", "2a", 0.9214, 0.2943, 0.6579], ["H", "2a", 0.0243, 0.3816, 0.4352], ["H", "2a", 0.1648, 0.1135, 0.0307], ["H", "2a", 0.1788, 0.7089, 0.8396], ["H", "2a", 0.1954, 0.5067, 0.4967], ["H", "2a", 0.3024, 0.352, 0.4807], ["H", "2a", 0.381, 0.1167, 0.7467], ["H", "2a", 0.5193, 0.3883, 0.3347], ["H", "2a", 0.5533, 0.8885, 0.108], ["H", "2a", 0.6912, 0.3788, 0.201], ["H", "2a", 0.7765, 0.3144, 0.5985], ["H", "2a", 0.8105, 0.8465, 0.6094], ["H", "2a", 0.9919, 0.904, 0.6595], ["O", "2a", 0.2023, 0.2555, 0.6777], ["O", "2a", 0.8381, 0.3462, 0.521], ["N", "2a", 0.7274, 0.2379, 0.8131], ["F", "2a", 0.351, 0.2531, 0.1221]], "relaxed_in": "r²SCAN+rVV10", "starting_structure": "a measured one from the Crystallography Open Database"}, "values": {"sites": {"C1": {"Vzz_1e21_V_per_m2": 3.41, "asymmetry": 0.15}, "C2": {"Vzz_1e21_V_per_m2": 1.0, "asymmetry": 0.18}, "C3": {"Vzz_1e21_V_per_m2": 1.48, "asymmetry": 0.56}, "C4": {"Vzz_1e21_V_per_m2": -3.69, "asymmetry": 0.09}, "C5": {"Vzz_1e21_V_per_m2": 4.66, "asymmetry": 0.07}, "C6": {"Vzz_1e21_V_per_m2": -4.33, "asymmetry": 0.94}, "C7": {"Vzz_1e21_V_per_m2": 2.38, "asymmetry": 0.21}, "C8": {"Vzz_1e21_V_per_m2": 2.37, "asymmetry": 0.17}, "C9": {"Vzz_1e21_V_per_m2": 2.74, "asymmetry": 0.04}, "C10": {"Vzz_1e21_V_per_m2": 2.59, "asymmetry": 0.09}, "C11": {"Vzz_1e21_V_per_m2": -2.42, "asymmetry": 0.58}, "C12": {"Vzz_1e21_V_per_m2": 3.69, "asymmetry": 0.26}, "C13": {"Vzz_1e21_V_per_m2": 1.11, "asymmetry": 0.58}, "C14": {"Vzz_1e21_V_per_m2": -3.45, "asymmetry": 0.38}, "H1": {"Vzz_1e21_V_per_m2": 2.88, "asymmetry": 0.1, "isotope": "2H", "quadrupole_coupling_size_MHz": 0.199, "highest_NQR_line_MHz": 0.154}, "H2": {"Vzz_1e21_V_per_m2": 2.89, "asymmetry": 0.08, "isotope": "2H", "quadrupole_coupling_size_MHz": 0.2, "highest_NQR_line_MHz": 0.154}, "H3": {"Vzz_1e21_V_per_m2": 2.7, "asymmetry": 0.08, "isotope": "2H", "quadrupole_coupling_size_MHz": 0.187, "highest_NQR_line_MHz": 0.144}, "H4": {"Vzz_1e21_V_per_m2": 2.72, "asymmetry": 0.09, "isotope": "2H", "quadrupole_coupling_size_MHz": 0.188, "highest_NQR_line_MHz": 0.145}, "H5": {"Vzz_1e21_V_per_m2": 2.8, "asymmetry": 0.09, "isotope": "2H", "quadrupole_coupling_size_MHz": 0.193, "highest_NQR_line_MHz": 0.149}, "H6": {"Vzz_1e21_V_per_m2": 2.87, "asymmetry": 0.06, "isotope": "2H", "quadrupole_coupling_size_MHz": 0.199, "highest_NQR_line_MHz": 0.152}, "H7": {"Vzz_1e21_V_per_m2": 2.85, "asymmetry": 0.06, "isotope": "2H", "quadrupole_coupling_size_MHz": 0.197, "highest_NQR_line_MHz": 0.151}, "H8": {"Vzz_1e21_V_per_m2": 2.85, "asymmetry": 0.06, "isotope": "2H", "quadrupole_coupling_size_MHz": 0.197, "highest_NQR_line_MHz": 0.15}, "H9": {"Vzz_1e21_V_per_m2": 2.82, "asymmetry": 0.08, "isotope": "2H", "quadrupole_coupling_size_MHz": 0.195, "highest_NQR_line_MHz": 0.15}, "H10": {"Vzz_1e21_V_per_m2": 2.22, "asymmetry": 0.26, "isotope": "2H", "quadrupole_coupling_size_MHz": 0.153, "highest_NQR_line_MHz": 0.125}, "H11": {"Vzz_1e21_V_per_m2": 2.6, "asymmetry": 0.07, "isotope": "2H", "quadrupole_coupling_size_MHz": 0.179, "highest_NQR_line_MHz": 0.138}, "H12": {"Vzz_1e21_V_per_m2": 2.81, "asymmetry": 0.06, "isotope": "2H", "quadrupole_coupling_size_MHz": 0.194, "highest_NQR_line_MHz": 0.149}, "O1": {"Vzz_1e21_V_per_m2": 17.0, "asymmetry": 0.63, "isotope": "17O", "quadrupole_coupling_size_MHz": 10.5, "highest_NQR_line_MHz": 2.95}, "O2": {"Vzz_1e21_V_per_m2": 13.3, "asymmetry": 0.42, "isotope": "17O", "quadrupole_coupling_size_MHz": 8.26, "highest_NQR_line_MHz": 2.4}, "N": {"Vzz_1e21_V_per_m2": -6.75, "asymmetry": 0.22, "Vzz_axis": "at 54° to its shortest bond (to C)", "isotope": "14N", "quadrupole_coupling_size_MHz": 3.34, "highest_NQR_line_MHz": 2.69}, "F": {"Vzz_1e21_V_per_m2": 27.4, "asymmetry": 0.17}}}, "ground_state": {"method": "r²SCAN+rVV10", "program": "dft", "energy_above_hull_meV_per_atom": 253, "magnetic_order": "none"}, "notes_on_the_results": {"notes": ["By Löwdin's projections, N's p orbital along the axis of Vzz holds 1.53 electrons, and the two across it 1.21 each on average. These counts move charge from anions to cations, so they compare only between sites with like neighbours, and to about 0.03 electron. In our tests such counts followed large changes of a gradient, but not always those of about 10%.", "Where the asymmetry is near 1, Vzz's sign and axis say little.", "The remaining notes are on the crystal's structure and ground state.", "Its volume ends 7% smaller than in the measured structure from which it began. The calculation leaves out thermal and zero-point expansion."]}, "run_times": {"this_property": ["r²SCAN+rVV10 single point with electric field gradients (60 atoms, 72 k-points): 26 s on 16 vCPUs (AMD EPYC).", "r²SCAN+rVV10 single point (60 atoms, 72 k-points): 39 s on 16 vCPUs (AMD EPYC).", "Together these used 17 vCPU-minutes."]}}